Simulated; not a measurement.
{"formula": "Cu4O(AsO4)2", "space_group": "P-1", "property": "band gap and magnetic moments under pressure", "method": {"name": "r²SCAN, from cells of slightly less and more volume with the shape and atoms relaxed, at 0 K", "program": "dft", "known_error": "In our tests of r²SCAN on nine mostly stiff crystals without moments, the gap's dE/d ln V was on average 1.0 eV from the measured one and its dE/dP 7 meV per GPa, though a soft crystal's error per GPa can be many times that, and those tests say nothing of a magnet's slopes."}, "notes": ["The remaining notes are on the crystal's structure and ground state.", "r²SCAN can choose the wrong magnetic order, or give one to a crystal that really has none."], "caution": "Some of these results are doubtful; see the notes after them.", "structure": {"cell": {"a": 6.386, "b": 7.708, "c": 8.275, "alpha": 99.44, "beta": 112.18, "gamma": 97.86}, "sites": [["Cu", "2i", 0.0946, 0.3534, 0.2328], ["Cu", "2i", 0.1441, 0.8795, 0.5856], ["Cu", "2i", 0.3468, 0.8323, 0.0516], ["Cu", "2i", 0.3797, 0.614, 0.7565], ["As", "2i", 0.1307, 0.2354, 0.8506], ["As", "2i", 0.4993, 0.7109, 0.4144], ["O", "2i", 0.0057, 0.9282, 0.345], ["O", "2i", 0.0332, 0.7671, 0.0287], ["O", "2i", 0.1689, 0.4419, 0.8133], ["O", "2i", 0.1971, 0.7803, 0.792], ["O", "2i", 0.2286, 0.3072, 0.4696], ["O", "2i", 0.3422, 0.7217, 0.5401], ["O", "2i", 0.3753, 0.1816, 0.9874], ["O", "2i", 0.3764, 0.5089, 0.2523], ["O", "2i", 0.5014, 0.1196, 0.6903]], "relaxed_in": "r²SCAN", "starting_structure": "a measured one from the Crystallography Open Database"}, "values": {"gap_slope_with_pressure_meV_per_GPa": null, "gap_slope_with_log_volume_eV": null, "least_direct_gap_slope_with_log_volume_eV": 1.36, "log_moment_slope_with_log_volume": 0.07, "hydrostatic_bulk_modulus_GPa": 65.7}, "ground_state": {"method": "r²SCAN", "program": "dft", "energy_above_hull_meV_per_atom": 14, "band_gap_eV": 1.24, "magnetic_order": "antiferromagnetic"}, "notes_on_the_results": {"notes": ["With 2% less and more volume (steps of 0.02 in ln V), and the shape and atoms relaxed, in the same magnetic order, the pressure changes by +1.47 and −1.16 GPa, which is a bulk modulus of 65.7 GPa. Each 1% of volume changes a by 0.15%, b by 0.61% and c by 0.22%, and the angles too.", "The r²SCAN gap changes by −3 meV when squeezed and by −8 meV when stretched. Those make no single slope. The squeezed side alone gives a dE/d ln V of 0.13 eV and the stretched side −0.41, and neither counts as a result.", "The least direct gap changes by −31 meV when squeezed and by +24 meV when stretched, so its dE/d ln V is 1.36 eV and its dE/dP is −20.7 meV per GPa.", "The integral of the spin density's size, which is 0.25 μB per atom, changes by −0.18% when squeezed and by +0.11% when stretched, so d ln m/d ln V is 0.07.", "The remaining notes are on the crystal's structure and ground state.", "Without a U, the gap in r²SCAN of a compound with moments on an open d shell can be several times too narrow."]}, "run_times": {"this_property": ["r²SCAN relaxation in a fixed cell, 11 runs (60 atoms, 64 k-points, spin-polarised): from 5.4 min (4 steps) to 8.1 min (6 steps) on 16 vCPUs (AMD EPYC), summing to 76 min.", "r²SCAN single point with band energies, 3 runs (60 atoms, 64 k-points, bands at 64 k-points, spin-polarised): 2.5 to 3.5 min each on 16 vCPUs (AMD EPYC), summing to 9.2 min.", "Together these used 23 vCPU-hours."]}}